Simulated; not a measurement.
{"formula": "Ba8La4Cu12O27", "space_group": "C2/m", "property": "relaxed structure and formation energy", "method": {"name": "r²SCAN", "program": "dft", "known_error": "On oxides and halides in our tests, it missed measured formation enthalpies by 0.07 eV per atom and volumes by 1% on average. Its competing phases and elements may have used any of our builds. Put on one zero, their energies agreed within 0.13 meV per atom in nine of ten, but about one magnetic run in fifty ended in another state."}, "notes": ["A learned potential took the relaxation's first steps, and DFT finished it. No distortion of lower symmetry was looked for, except any that an order of spins or orbitals brings, so the crystal may be unstable against one.", "The hull is built from a list of measured and predicted phases of these elements, in the same method. Most of those were relaxed by a learned potential and then loosely by DFT, which in a few left the potential's cell as it was.", "In our tests the cohesive energies of 22 transition metals missed by 0.4 eV per atom on average, and a compound carries its elements' errors in proportion.", "The states at the Fermi level are averaged over about 0.1 eV.", "A label such as Ba1 counts that element's sites, in the structure's order.", "The formation energy is relative to bcc Ba, double hcp La, fcc Cu and O₂ molecules.", "Our list of phases has no other structure of this formula, so none was compared.", "Without a U, r²SCAN can turn an insulating oxide or halide with moments into a metal.", "r²SCAN can give a metal moments that are too large, or that the real one lacks, and can choose the wrong order."], "structure": {"cell": {"a": 15.55, "b": 7.878, "c": 12.434, "beta": 108.21}, "sites": [["Ba", "4i", 0.0804, 0, 0.3199], ["Ba", "4i", 0.1705, 0, 0.6797], ["Ba", "4i", 0.3241, 0, 0.3144], ["Ba", "4i", 0.4166, 0, 0.685], ["La", "2a", 0, 0, 0], ["La", "2b", 0, 0.5, 0], ["La", "4i", 0.2495, 0, 0.9984], ["Cu", "4f", 0.25, 0.25, 0.5], ["Cu", "4h", 0, 0.2372, 0.5], ["Cu", "8j", 0.0866, 0.2509, 0.8463], ["Cu", "8j", 0.1633, 0.2499, 0.1534], ["O", "2c", 0, 0, 0.5], ["O", "4i", 0.0906, 0, 0.8633], ["O", "4i", 0.1584, 0, 0.1331], ["O", "4i", 0.2506, 0, 0.5006], ["O", "4i", 0.3414, 0, 0.865], ["O", "4i", 0.4075, 0, 0.1312], ["O", "8j", 0.0335, 0.2498, 0.1338], ["O", "8j", 0.0377, 0.2689, 0.6506], ["O", "8j", 0.2108, 0.2495, 0.3434], ["O", "8j", 0.2166, 0.2499, 0.8662]], "relaxed_in": "r²SCAN", "before_relaxation": {"source": "a guess, made by putting other elements into another crystal's structure, and relaxing or resizing it with learned potentials", "space_group": "C2/m", "cell": {"a": 15.476, "b": 7.861, "c": 12.456, "beta": 108.11}, "sites": [["Ba", "4i", 0.0809, 0, 0.3207], ["Ba", "4i", 0.1705, 0, 0.6789], ["Ba", "4i", 0.3243, 0, 0.316], ["Ba", "4i", 0.4161, 0, 0.6836], ["La", "2a", 0, 0, 0], ["La", "2b", 0, 0.5, 0], ["La", "4i", 0.2496, 0, 0.9988], ["Cu", "4f", 0.25, 0.25, 0.5], ["Cu", "4h", 0, 0.2387, 0.5], ["Cu", "8j", 0.0865, 0.2509, 0.8464], ["Cu", "8j", 0.1638, 0.2499, 0.1548], ["O", "2c", 0, 0, 0.5], ["O", "4i", 0.0907, 0, 0.8639], ["O", "4i", 0.1584, 0, 0.1331], ["O", "4i", 0.2513, 0, 0.5002], ["O", "4i", 0.3414, 0, 0.8653], ["O", "4i", 0.4076, 0, 0.1311], ["O", "8j", 0.033, 0.2497, 0.1334], ["O", "8j", 0.0376, 0.2685, 0.65], ["O", "8j", 0.2107, 0.2497, 0.3428], ["O", "8j", 0.2162, 0.2497, 0.8666]]}}, "values": {"formation_energy_eV_per_atom": -2.045, "energy_above_hull_meV_per_atom": 5, "cohesive_energy_eV_per_atom": 5.09, "band_gap_eV": 0.0, "states_at_fermi_level_per_eV_per_atom": 0.2, "unenhanced_sommerfeld_coefficient_mJ_per_K2_per_mol_of_atoms": 0.47, "density_g_per_cm3": 6.54, "volume_Å3_per_atom": 14.19, "magnetic_order": "antiferromagnetic", "kind_of_order_is_decided_in_this_method": true, "net_moment_μB_per_formula_unit": 0.0, "dimensions_of_bonding": 3, "is_polar": false, "nearest_neighbours_Å": {"Cu–O": 1.8, "La–O": 2.49, "Ba–O": 2.74}, "neighbours": {"Ba1 and Ba2": "10 O at 2.77 to 2.95 Å", "Ba3 and Ba4": "9 O at 2.74 to 2.97 Å", "La1, La2 and La3": "8 O at 2.49 to 2.54 Å [LaO₈ cube]", "Cu1": "4 O (2 at 1.85 and 2 at 1.97 Å) [CuO₄ square]", "Cu2": "3 O (2 at 1.80 and 1 at 1.87 Å) [CuO₃, flat, with angles of 98 and 164°]", "Cu3 and Cu4": "5 O (4 at 1.96 to 1.99 and 1 at 2.25 to 2.32 Å) [CuO₅ square pyramid]", "O1 and O4": "2 Cu at 1.87 to 1.97 Å (179 to 180° apart) and 4 Ba at 2.87 to 2.89 Å", "O2, O3, O5, O6, O7 and O10": "2 Cu at 1.96 to 1.99 Å (165 to 168° apart), 2 La at 2.49 to 2.54 Å and 2 Ba at 2.83 to 2.97 Å", "O8 and O9": "2 Cu (1 at 1.80 to 1.85 and 1 at 2.25 to 2.32 Å) (169 to 180° apart) and 4 Ba at 2.74 to 2.90 Å"}, "shortest_distances_of_other_pairs_Å": {"La–Cu": 3.3, "Ba–Cu": 3.32, "Cu–Cu": 3.63, "Ba–La": 3.72, "Ba–Ba": 3.81, "La–La": 3.89}, "lowest_mixture_of_other_formulas": [{"formula": "Ba2LaCu4O8", "space_group": "Cmmm", "share_of_atoms": 0.588, "formation_energy_eV_per_atom": -1.875, "structure_is_by_analogy": true}, {"formula": "BaCuO2", "space_group": "Cmcm", "share_of_atoms": 0.235, "formation_energy_eV_per_atom": -1.864, "structure_is_from": "the Materials Project"}, {"formula": "BaLa2CuO5", "space_group": "P4/mbm", "share_of_atoms": 0.176, "formation_energy_eV_per_atom": -2.884, "structure_is_from": "our own calculations"}], "energy_above_that_mixture_meV_per_atom": 5}, "notes_on_the_results": {"notes": ["Through their 10 O, Ba1 and Ba2 each share faces with 4 Ba, 1 La and 4 Cu, edges with 1 Ba and 4 Cu, and corners with 6 Ba and 4 La. Through their 9 O, Ba3 and Ba4 each share faces with 4 Ba, 1 La and 4 Cu, edges with 2 Cu, and corners with 6 Ba, 4 La and 2 Cu. Through its 8 O, each La shares faces with 2 Ba, edges with 4 La and 8 Cu, and corners with 8 Ba. Through its 4 O, Cu1 shares edges with 8 Ba, and corners with 4 Cu (Cu–O–Cu 179 to 180°). Through its 3 O, Cu2 shares edges with 4 Ba, and corners with 4 Ba and 3 Cu (Cu–O–Cu 169 to 180°). Through their 5 O, Cu3 and Cu4 each share faces with 4 Ba, edges with 4 La, and corners with 5 Cu (Cu–O–Cu 165 to 180°).", "The relaxed crystal is itself among the listed phases, one built by analogy with a form of Ba₈Y₄Cu₁₂O₂₇."]}, "run_times": {"relaxation_and_ground_state": ["The learned potential PET-MAD, first guess at the structure, which DFT may not use (51 atoms): 11 s on 4 vCPUs (Intel Xeon).", "r²SCAN single point, 21 runs: from 9 s (51 atoms, 30 k-points, light settings) to 5.8 min (102 atoms, 72 k-points, spin-polarised) on 16 vCPUs, summing to 22 min.", "r²SCAN relaxation, 3 runs (spin-polarised, 5 steps): from 89 s (51 atoms, 72 k-points) to 3.6 min (102 atoms, 36 k-points) on 16 vCPUs (AMD EPYC), summing to 6.6 min.", "r²SCAN single point with band energies (102 atoms, 72 k-points, bands at 70 k-points, spin-polarised): 6.9 min on 16 vCPUs (AMD EPYC).", "Together these used 9.3 vCPU-hours."]}}